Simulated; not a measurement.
{"formula": "Ag2Zn", "space_group": "I4/mmm", "property": "plasma frequency and Fermi velocity", "method": {"name": "r²SCAN", "program": "The DFT code and BoltzTraP2 26.3.1", "known_error": "In our tests on 28 metals, its plasma frequencies missed the measured ones by 13% in the median and were mostly too high, most of all in the magnets Fe and FeSn, at 1.7 and 2.6 times the measured."}, "notes": ["BoltzTraP2 interpolated the bands from 1734 irreducible k-points. The sums over the Fermi surface are at 300 K, without spin–orbit coupling. The plasma frequency is Drude's, unscreened. All electrons are taken to have one mean free path λ, which isn't calculated. Correlations that make electrons heavier are left out."], "structure": {"cell": {"a": 3.135, "c": 9.814}, "sites": [["Ag", "4e", 0, 0, 0.3434], ["Zn", "2a", 0, 0, 0]], "relaxed_in": "r²SCAN", "starting_structure": "a calculated one from the Alexandria database"}, "values": {"plasma_frequency_eV": 8.91, "rms_fermi_velocity_1e5_m_per_s": 13.9, "resistivity_times_mean_free_path_1e-16_ohm_m2": 8.82, "lowest_plasma_frequency_eV": 8.12, "highest_plasma_frequency_eV": 9.28, "resistivity_times_mean_free_path_along_best_axis_1e-16_ohm_m2": 8.18, "resistivity_times_mean_free_path_along_worst_axis_1e-16_ohm_m2": 10.5}, "ground_state": {"method": "r²SCAN", "program": "dft", "energy_above_hull_meV_per_atom": 14, "magnetic_order": "none"}, "notes_on_the_results": {"notes": ["The plasma frequency is 9.28 eV in the ab plane and 8.12 along c, with a root mean square of 8.91. On their own k-mesh, these sums have 0.25 states per eV and atom at the Fermi level.", "The resistivity times λ is 8.18 × 10⁻¹⁶ Ω m² in the ab plane and 10.5 along c, with a harmonic mean of 8.82.", "The remaining notes are on the crystal's structure and ground state.", "The crystal's relaxation began in space group Immm with 3 atoms in the primitive cell, and ended within 0.03 Å of the higher symmetry of space group I4/mmm.", "The crystal lies 14 meV per atom above another structure of this formula, one from Alexandria in space group P-62m."]}, "run_times": {"this_property": ["r²SCAN single point with band energies, 4 runs (3 atoms, 972 k-points): from 15 s (bands at 249 k-points) to 21 s (bands at 320 k-points) on 4 vCPUs (Intel Xeon), summing to 72 s.", "r²SCAN single point with band energies (3 atoms, 972 k-points, bands at 1,734 k-points): 8 s on 16 vCPUs (Intel Xeon).", "BoltzTraP2, band interpolation and Boltzmann transport, 3 runs (3 atoms, 3 bands): from 7 s (249 irreducible k-points) to 28 s (1,734 irreducible k-points) on 4 vCPUs (AMD EPYC), summing to 46 s.", "Together these used 10 vCPU-minutes."]}}